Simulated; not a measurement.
{"formula": "SrAu2O4", "space_group": "I4_1/a", "property": "self-trapping of a carrier as a small polaron", "of": {"carrier": "hole"}, "method": {"name": "r²SCAN supercell at one k-point, searched from several distortions in PBEsol, with the carrier's self-interaction avoided by taking its energy from an orbital of the distorted, neutral cell and its forces from a run with a twentieth of it, and corrected for the cell's size", "program": "VASP 6.6.1, with our DFT code for the permittivities, and pydefect 0.10.1 for the correction", "known_error": "In 34 cases in oxides and halides, of which only three were free holes, it agreed with measurement on whether a carrier traps itself."}, "notes": ["The remaining notes are on the crystal's structure and ground state.", "In our tests on compounds of Rh, Ir, Pd, Pt or Au with oxygen or a halogen, the gap in r²SCAN was typically 30 to 50% narrower than HSE06's, which may itself be too wide.", "With spin–orbit coupling a gap in r²SCAN is usually too narrow, so it needn't be nearer the real one than the gap without."], "caution": "Some of these results are doubtful; see the notes after them.", "structure": {"origin_choice": 2, "cell": {"a": 6.213, "c": 10.188}, "sites": [["Sr", "4a", 0, 0.25, 0.125], ["Au", "8d", 0, 0, 0.5], ["O", "16f", 0.151, 0.4692, 0.3268]], "relaxed_in": "r²SCAN", "starting_structure": "a measured one from the Crystallography Open Database"}, "values": {"trapping_energy_eV": null}, "ground_state": {"method": "r²SCAN", "program": "our DFT code", "energy_above_hull_meV_per_atom": 0, "magnetic_order": "none"}, "notes_on_the_results": {"notes": ["The supercell has 70 atoms, and its images lie 10.2 Å apart. In that cell, at one mean-value k-point, away from Γ, VASP relaxed four starting distortions with PBEsol, and then with r²SCAN the two lowest that stayed localised. In r²SCAN, at that k-point, the undistorted cell's highest filled orbital is 57% on O and 41% on Au, counting only what lies within spheres about the atoms. The hole's level is the energy of the highest filled orbital of the distorted, neutral cell.", "The numbers below aren't settled, and the hole may not be trapped at all, since it is spread over many atoms, and bound only by the correction for the cell's size.", "The hole may trap itself, but gains only 0.06 eV over a free one at the valence-band top, which is within this method's error. Its level lies 0.47 eV above that edge, and the distortion costs 0.41 eV of that. In this small cell the hole is on the verge of spreading out, so these numbers are for the lowest-energy structure in which it stayed localised. The true polaron may be a little wider, with a slightly different energy, and its level's depth is less certain than usual.", "23% of its orbital is on one O, with 30% in all on two Au and 23% in all on two more O nearby. The first O's 2 bonds to Au, of 2.01 Å, shorten by 0.04 Å, and its 2 bonds to Sr, of 2.60 to 2.63 Å, lengthen by between 0.13 and 0.17 Å.", "These energies already include pydefect's correction for the cell's small size, mostly for the ions' polarisation beyond it. It lowers the hole's energy by 0.13 eV and deepens its level by 0.24 eV, but those parts depend on the supercell, and only the totals belong to the crystal. The correction uses a high-frequency permittivity of 5.3 to 7.0 by axis, and a static permittivity of 8.9 to 10.8 by axis.", "Other starting structures left the hole on and around one Au (one with 4 O neighbours), 0.08 eV higher (too little to tell which is truly lower). Spin–orbit coupling is left out, which on Au could change the trapping energy by a tenth of an eV or more.", "Hopping barrier: 0.00 eV, too small to resolve, since the hole's energy is about as low at a hop's midpoint as at its ends. Four kinds of hop between equivalent sites were calculated. On the easiest route across the crystal, the hardest hop moves the hole 2.71 Å, counted between the atoms that hold most of it. Tunnelling is left out. In our tests on holes in halides this method's barriers were on average 0.1 eV below measured ones, and at worst 0.3 below, and their order was no guide to the measured order."]}, "run_times": {"this_property": ["Our DFT code, r²SCAN single point (14 atoms, 4×4×4 k-mesh): 8 s on 4 vCPUs (AMD EPYC).", "Our DFT code, r²SCAN DFPT Γ-point phonons, permittivity and Born charges with their ground state (14 atoms, 75 k-points, further k-points of its own for the field's response): 20 s on 16 vCPUs (AMD EPYC).", "pydefect, finite-size charge corrections, 8 runs: 3 to 4 s each on 4 vCPUs (AMD EPYC), summing to 25 s."]}}